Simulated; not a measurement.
{"formula": "Hf5Ru4Zn", "space_group": "P4/mmm", "property": "relaxed structure and formation energy", "method": {"name": "r²SCAN", "program": "dft", "known_error": "On alloys and other crystals with few anions or none in our tests, it missed measured formation enthalpies by 0.05 eV per atom and volumes by 1.5% on average. Its competing phases and elements may have used any of our builds. Put on one zero, their energies agreed within 0.13 meV per atom in nine of ten, but about one magnetic run in fifty ended in another state."}, "notes": ["A learned potential took the relaxation's first steps, and DFT finished it. No distortion of lower symmetry was looked for, except any that an order of spins or orbitals brings, so the crystal may be unstable against one.", "The values with spin–orbit coupling rest on a further run, with no atom moved. All the others leave it out.", "The hull is built from a list of measured and predicted phases of these elements, in the same method. Most of those were relaxed by a learned potential and then loosely by DFT, which in a few left the potential's cell as it was.", "In our tests the cohesive energies of 22 transition metals missed by 0.4 eV per atom on average, and a compound carries its elements' errors in proportion.", "The states at the Fermi level are averaged over about 0.1 eV.", "A label such as Hf1 counts that element's sites, in the structure's order.", "The formation energy is relative to hcp Hf, hcp Ru and hcp Zn.", "Our list of phases has no other structure of this formula, so none was compared."], "values": {"formation_energy_eV_per_atom": -0.732, "energy_above_hull_meV_per_atom": 8, "cohesive_energy_eV_per_atom": 6.58, "band_gap_eV": 0.0, "states_at_fermi_level_per_eV_per_atom": 0.15, "unenhanced_sommerfeld_coefficient_mJ_per_K2_per_mol_of_atoms": 0.36, "density_g_per_cm3": 13.29, "volume_Å3_per_atom": 17.02, "magnetic_order": "none", "formation_energy_with_spin_orbit_eV_per_atom": -0.741, "band_gap_with_spin_orbit_eV": 0.0, "states_at_fermi_level_with_spin_orbit_per_eV_per_atom": 0.16, "dimensions_of_bonding": 3, "is_polar": false, "nearest_neighbours_Å": {"Hf–Ru": 2.79, "Hf–Zn": 2.84}, "neighbours": {"Hf1": "8 Ru at 2.80 Å and 6 Hf at 3.23 Å", "Hf2": "8 Ru (4 at 2.80 and 4 at 2.81 Å) and 6 Hf at 3.23 Å", "Hf3": "4 Ru at 2.79 Å, 4 Zn at 2.84 Å and 6 Hf (5 at 3.23 and 1 at 3.37 Å)", "Ru1": "8 Hf at 2.80 Å and 6 Ru (5 at 3.23 and 1 at 3.24 Å)", "Ru2": "8 Hf (4 at 2.79 and 4 at 2.81 Å), 5 Ru (4 at 3.23 and 1 at 3.24 Å) and 1 Zn at 3.28 Å", "Zn": "8 Hf at 2.84 Å, 4 Zn at 3.23 Å and 2 Ru at 3.28 Å"}, "lowest_mixture_of_other_formulas": [{"formula": "HfRu", "space_group": "Pm-3m", "share_of_atoms": 0.8, "formation_energy_eV_per_atom": -0.864, "structure_is_from": "the Materials Project"}, {"formula": "Hf6Zn7", "space_group": "R-3m", "share_of_atoms": 0.163, "formation_energy_eV_per_atom": -0.256, "structure_is_from": "OQMD"}, {"formula": "Hf2Zn", "space_group": "I4/mmm", "share_of_atoms": 0.037, "formation_energy_eV_per_atom": -0.202, "structure_is_from": "the Materials Project"}], "energy_above_that_mixture_meV_per_atom": 8}, "structure": {"cell": {"a": 3.233, "c": 16.283}, "sites": [["Hf", "1a", 0, 0, 0], ["Hf", "2g", 0, 0, 0.1983], ["Hf", "2g", 0, 0, 0.3965], ["Ru", "2h", 0.5, 0.5, 0.0992], ["Ru", "2h", 0.5, 0.5, 0.2984], ["Zn", "1d", 0.5, 0.5, 0.5]], "relaxed_in": "r²SCAN", "before_relaxation": {"source": "a calculated one from the Alexandria database", "space_group": "P4/mmm", "cell": {"a": 3.246, "c": 16.389}, "sites": [["Hf", "1a", 0, 0, 0], ["Hf", "2g", 0, 0, 0.1982], ["Hf", "2g", 0, 0, 0.3958], ["Ru", "2h", 0.5, 0.5, 0.0991], ["Ru", "2h", 0.5, 0.5, 0.298], ["Zn", "1d", 0.5, 0.5, 0.5]]}}, "notes_on_the_results": {"notes": ["No lower state came from starting with parallel spins.", "Its electrons could fill whole bands, but these overlap the next by at least 0.71 eV."]}, "run_times": {"relaxation_and_ground_state": ["The learned potential PET-MAD, first guess at the structure, which DFT may not use (10 atoms): 12 s on 4 vCPUs (Intel Xeon).", "r²SCAN single point, 5 runs (10 atoms): from 11 s (50 k-points, spin-polarised) to 19 s (256 k-points, spin-polarised, light settings) on 4 vCPUs (AMD EPYC), summing to 76 s.", "r²SCAN relaxation (10 atoms, 256 k-points, 5 steps): 15 s on 16 vCPUs (AMD EPYC).", "r²SCAN single point with band energies (10 atoms, 288 k-points, bands at 141 k-points): 13 s on 16 vCPUs (AMD EPYC).", "r²SCAN single point with density of states (10 atoms, 100 k-points, 800-point k-mesh for the density of states): 20 s on 4 vCPUs (AMD EPYC).", "r²SCAN+SOC single point with density of states (10 atoms, 100 k-points, 800-point k-mesh for the density of states): 38 s on 16 vCPUs (AMD EPYC).", "Together these used 25 vCPU-minutes."]}}